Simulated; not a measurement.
{"formula": "CuFe2Ti3(PO4)6", "space_group": "P1", "property": "magnetic ground state among collinear orders", "method": {"name": "r²SCAN+U (U = 2.5 eV on Fe and 1.4 eV on Ti)", "program": "dft", "known_error": "On oxides and halides with a U in our tests, it told rightly whether a magnet has a net moment or is an antiferromagnet in 158 of 184, missed measured ordered moments by 0.3 μB on average, and gave an order to 10 of 11 that really have none. Its competing phases and elements may have used any of our builds. Put on one zero, their energies agreed within 0.13 meV per atom in nine of ten, but about one magnetic run in fifty ended in another state."}, "notes": ["The moments are spins alone, and a site's is that within a sphere whose radius is about 0.4 of its atom's shortest bond.", "A label such as Fe2 counts that element's sites, in the structure's order.", "r²SCAN binds monovalent Cu in oxides too weakly against divalent Cu and the metal, by about 0.1 eV for each Cu atom in our test against measurement. So it makes Cu₂O unstable against CuO and Cu, though the real one is stable.", "With a U, an order of the d orbitals can distort a crystal far more than it really does."], "caution": "Some of these results are doubtful; see the notes after them.", "structure": {"cell": {"a": 8.417, "b": 8.418, "c": 8.536, "alpha": 90.88, "beta": 119.35, "gamma": 118.56}, "sites": [["Cu", "1a", 0, 0, 0], ["Fe", "1a", 0.7081, 0.6371, 0.3486], ["Fe", "1a", 0.709, 0.1304, 0.8484], ["Ti", "1a", 0.4111, 0.7816, 0.199], ["Ti", "1a", 0.418, 0.2776, 0.7042], ["Ti", "1a", 0.9949, 0.4917, 0.492], ["P", "1a", 0.2, 0.8898, 0.8044], ["P", "1a", 0.2067, 0.3893, 0.8921], ["P", "1a", 0.4914, 0.6773, 0.5915], ["P", "1a", 0.4989, 0.188, 0.3925], ["P", "1a", 0.9022, 0.5938, 0.0911], ["P", "1a", 0.9127, 0.0896, 0.3047], ["O", "1a", 0.0171, 0.2363, 0.8944], ["O", "1a", 0.0359, 0.7284, 0.6094], ["O", "1a", 0.0733, 0.9471, 0.8372], ["O", "1a", 0.1174, 0.4688, 0.733], ["O", "1a", 0.1333, 0.6437, 0.1565], ["O", "1a", 0.1349, 0.134, 0.4716], ["O", "1a", 0.2525, 0.6128, 0.5021], ["O", "1a", 0.2969, 0.1725, 0.2435], ["O", "1a", 0.3184, 0.8244, 0.9658], ["O", "1a", 0.3281, 0.3214, 0.8537], ["O", "1a", 0.3855, 0.0497, 0.7927], ["O", "1a", 0.3864, 0.5526, 0.0853], ["O", "1a", 0.5121, 0.0194, 0.3402], ["O", "1a", 0.5117, 0.5147, 0.6583], ["O", "1a", 0.5278, 0.1889, 0.5871], ["O", "1a", 0.5345, 0.692, 0.4334], ["O", "1a", 0.6384, 0.8678, 0.745], ["O", "1a", 0.6965, 0.3839, 0.431], ["O", "1a", 0.7331, 0.8941, 0.2856], ["O", "1a", 0.7369, 0.3942, 0.9335], ["O", "1a", 0.8657, 0.7436, 0.0285], ["O", "1a", 0.8699, 0.5678, 0.2566], ["O", "1a", 0.8848, 0.2461, 0.355], ["O", "1a", 0.8903, 0.0873, 0.1164]], "relaxed_in": "r²SCAN+U (U = 2.5 eV on Fe and 1.4 eV on Ti)", "starting_structure": "a calculated one from the Materials Project"}, "values": {"magnetic_order": "ferrimagnetic", "kind_of_order_is_decided_in_this_method": false, "net_moment_μB_per_formula_unit": 7.0, "magnetisation_T": 0.19, "site_moments_μB": {"Cu": -0.76, "Fe2": 3.48, "Fe1": 3.54, "O3": -0.04, "O24": -0.03}, "list_of_orders": [{"order": "parallel spins on Fe2 and Fe1 with Cu opposed", "energy_meV_per_magnetic_atom": 0}, {"order": "spins opposed in all of the Fe1–Fe2 pairs at 5.90 Å, none at 6.00 Å and 2/3 at 6.09 Å", "energy_meV_per_magnetic_atom": 0.1}, {"order": "spins opposed in all of the Fe1–Fe2 pairs at 5.90 Å, all at 6.00 Å and all at 6.09 Å", "energy_meV_per_magnetic_atom": 0.1}, {"order": "spins opposed in all of the Fe1–Fe2 pairs at 5.90 Å, half at 6.00 Å and 1/3 at 6.09 Å", "energy_meV_per_magnetic_atom": 0.2}]}, "ground_state": {"method": "r²SCAN+U", "program": "dft", "energy_above_hull_meV_per_atom": 33}, "notes_on_the_results": {"notes": ["By their coarse meshes of k-points, the list's energies can be several meV off.", "The lowest orders that were compared lie within 1 meV per magnetic atom of each other, so in this method the crystal would order only below about 10 K, if at all, unless other pairs of spins couple more strongly.", "The crystal's relaxation began in space group R3 with 36 atoms in the primitive cell, and didn't keep that symmetry.", "The magnetic order is undecided, since the lowest states are too close to rank with confidence. One of them has a net moment of 1.0 μB per formula unit, and the values are for another. Spins are opposed in all of the Cu–Fe2 pairs at 2.90 Å.", "This is the lowest state found from 18 collinear starts. The list's distances and energies, per Cu or Fe atom, are from rougher runs with fewer k-points, on the structure relaxed from parallel spins. With the full k-points, and relaxed only where that promised a gain, the best other state whose large spins aren't parallel (spins opposed in all of the pairs at 5.90 Å, all at 6.00 Å and all at 6.09 Å) lies 0.1 meV per Cu or Fe atom higher. The list leaves out further states, from +0.2 up.", "The electrons with a U may settle in several states, and this is the lowest that a search found in this cell. The orbitals with a U have less symmetry than the starting structure, and the atoms were free to follow. A run that starts from free atoms' orbitals, with high parallel spins, ends instead in a metal. That lies 43 meV per atom above the lowest state that a search of the orbitals finds, with both on a starting guess that a learned potential had relaxed and DFT hadn't.", "The crystal has moments on Cu, which has no U, and in our tests on such compounds the gap in r²SCAN+U was typically a third of HSE06's."]}}